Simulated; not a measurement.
{"formula": "Ni4PdCu4", "space_group": "I4/mmm", "property": "Bader charges", "method": {"name": "r²SCAN, with Bader's analysis of the density", "program": "our DFT code", "known_error": "In our tests on over 100 crystals, our DFT code's and VASP's mean charges of an element differed by 0.01 e in the median, and by about 0.3 e at most, in perchlorates, where our DFT code's match a calculation with all the electrons."}, "notes": ["A Bader charge is not an oxidation state: in a salt it's usually smaller, and in an alloy it also counts how the atoms share the space.", "Our own script averages the atoms' charges, and gives any maximum of the density on a bond between two like atoms of a non-metal or metalloid to those atoms.", "Electrons between the atoms, as in an electride, count as an atom's unless the density has a maximum there.", "The remaining notes are on the crystal's structure and ground state.", "r²SCAN can give a metal moments that are too large, or that the real one lacks, and can choose the wrong order."], "caution": "The crystal's structure or ground state is in some doubt; see the notes after the results.", "structure": {"cell": {"a": 7.579, "c": 3.587}, "sites": [["Ni", "8i", 0.3437, 0, 0], ["Pd", "2a", 0, 0, 0], ["Cu", "8h", 0.3286, 0.3286, 0]], "relaxed_in": "r²SCAN", "starting_structure": "a calculated one from the Alexandria database"}, "values": {"mean_charges_e": {"Ni": 0.01, "Pd": -0.4, "Cu": 0.09}, "mean_basin_volumes_Å3": {"Ni": 11.0, "Pd": 15.2, "Cu": 11.0}}, "ground_state": {"method": "r²SCAN", "program": "our DFT code", "energy_above_hull_meV_per_atom": 78, "magnetic_order": "antiferromagnetic", "kind_of_order_is_decided_in_this_method": false}, "notes_on_the_results": {"notes": ["The remaining notes are on the crystal's structure and ground state.", "The magnetic order is undecided, since the lowest states are too close to rank with confidence."]}, "run_times": {"this_property": ["Our DFT code, r²SCAN single point with Bader charges (18 atoms, 648 k-points, spin-polarised): 91 s on 16 vCPUs (AMD EPYC)."]}}